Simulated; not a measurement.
{"material": "amorphous Si₁₁As₈Te₈₁", "family": "selector and phase-change alloys", "design": {"base": "Te", "second": "As", "second_percent": 8, "third": "Si", "third_percent": 11, "fourth": null, "fourth_percent": 0}, "nominal_atomic_percent": {"As": 8.0, "Si": 11.0, "Te": 81.0}, "method": "One cell of this glass, which learned potentials quenched from the melt and DFT then relaxed. One cell's values scatter about the glass's. The melts were cooled under a load, which was chosen to bring six trial glasses near their measured densities. So fast a quench leaves more disorder than a real glass has, and the composition may really crystallise or unmix. VASP then calculated the cells in r²SCAN+rVV10 at one k-point, without spin. A cell counts as relaxed if no force is over 0.15 eV/Å. A learned potential proposes how the ions follow a strain or a field, and directions in which it slides are pinned. That can leave one cell's modulus a fifth too high. The moduli are Voigt's averages, an upper bound. Neighbours are counted within 0.4 Å of the sum of their covalent radii but not across four-membered rings, and their means are over the atoms. The mean bond length averages each kind of bond's median. The formation energy is from the elements' crystals and molecules, whose runs had their own cutoff and k-meshes, with no correction. The electrons' responses are plain r²SCAN's. The spectrum is of independent electrons on a finer mesh, with the empty bands raised by HSE06's shift. Tauc's line is fitted where α is 100,000 to 400,000 per cm. The index is at 1550 nm, from that spectrum alone. The index leaves out the defects' absorption, below the Tauc gap or under 0.25 eV in r²SCAN. A nearly gapless cell's index can be a fifth from the others'.", "check_against_measurements": {"summary": "Against measurements on chalcogenide films and glasses, this method's mean error, and its root-mean-square error in a change, were: density 3% low and 4% (32 cases, and 1 with no value); Young's modulus 14% low and 20% (32 cases); index 7% high and 11% (18 cases); dielectric constant κ 4% high and 24% (8 cases, and 2 with no value); Tauc gap 22% low and 29% (27 cases). Over amorphous materials of all sorts, they were 1% high and 2% for 50 bond lengths, and 1% high and 13% for 53 coordination numbers. Between like materials the Tauc gap did no better than predicting no change. There were too few cases to judge dielectric constant κ. No formation energy or thermal conductivity was compared.", "properties": {"density": {"bar": "met", "least_change_taken_as_resolved": "10%"}, "Young's modulus": {"bar": "missed, with an error in a change of 20%, against a bar of 13% and 44% for predicting no change", "least_change_taken_as_resolved": "22%"}, "refractive index": {"bar": "missed, with an error in a change of 11%, against a bar of 3.5% and 22% for predicting no change", "least_change_taken_as_resolved": "13%"}, "mean bond length": {"bar": "missed, with an error in a change of 2.7% among films, against a bar of 2% and 22% for predicting no change", "least_change_taken_as_resolved": "4%"}, "mean coordination number": {"bar": "missed, with an error in a change of 13% (15% among films), against a bar of 10% and 69% for predicting no change", "least_change_taken_as_resolved": "17%"}}, "failed": {"Tauc gap, between like materials": "an error in a change of 29%, against a bar of 9% and 24% for predicting no change"}}, "atoms_in_the_cell": {"As": 8, "Si": 11, "Te": 81}, "density_g_per_cm3": 5.279, "youngs_modulus_gpa": 22.318, "mean_coordination": 2.42, "mean_bond_length_angstrom": 2.698, "formation_energy_ev_per_atom": 0.078, "refractive_index": 4.386, "tauc_gap_ev": 0.546, "bulk_modulus_gpa": 17.027, "shear_modulus_gpa": 8.708, "hse06_gap_between_levels_at_gamma_ev": 0.389, "failures": ["It gave no response to a field. Its gap in r²SCAN is under 0.25 eV, which is too narrow for a finite field."], "structure_from_the_learned_potential": {"cubic_cell_side_angstrom": 15.1, "positions_angstrom": {"As": [[12.144, 2.421, 6.123], [5.294, 9.461, 6.458], [1.89, 2.419, 3.368], [10.565, 11.882, 14.869], [7.113, 14.766, 13.719], [6.258, 11.378, 3.651], [7.835, 14.408, 1.008], [6.104, 6.949, 3.921]], "Si": [[2.585, 9.845, 13.711], [9.258, 9.036, 2.944], [9.458, 11.749, 12.774], [9.671, 11.787, 5.239], [10.003, 14.146, 0.068], [9.262, 6.871, 15.012], [10.456, 1.655, 2.579], [6.193, 13.614, 8.253], [13.149, 6.838, 7.717], [5.712, 1.488, 9.375], [5.171, 7.404, 7.684]], "Te": [[5.063, 4.945, 2.549], [12.909, 12.424, 13.713], [14.936, 3.03, 6.922], [13.956, 7.22, 11.245], [3.267, 14.736, 14.669], [7.761, 8.472, 13.788], [12.145, 10.824, 10.439], [2.667, 11.97, 12.364], [14.729, 11.398, 0.501], [8.814, 9.387, 5.42], [2.805, 1.933, 12.061], [0.991, 4.559, 4.559], [7.616, 10.414, 1.605], [1.718, 15.036, 10.237], [6.654, 7.541, 9.735], [4.262, 9.959, 0.429], [6.408, 5.717, 6.24], [14.614, 5.088, 8.817], [13.871, 2.892, 11.61], [7.012, 12.226, 13.076], [11.253, 1.344, 8.389], [1.455, 12.288, 4.909], [0.82, 6.066, 12.865], [3.471, 10.932, 7.63], [7.935, 13.352, 4.289], [4.566, 13.145, 6.386], [8.239, 1.884, 1.382], [14.388, 9.077, 7.596], [10.986, 7.199, 8.964], [5.412, 6.662, 0.348], [14.371, 7.248, 2.272], [11.649, 9.467, 2.427], [3.158, 3.827, 14.334], [14.021, 12.949, 8.093], [1.333, 8.174, 5.734], [0.375, 11.292, 10.969], [0.287, 9.014, 14.325], [5.004, 14.386, 10.383], [1.438, 8.788, 9.759], [3.575, 1.45, 5.217], [6.154, 4.902, 13.419], [11.933, 11.844, 4.14], [12.537, 6.39, 5.321], [10.897, 9.869, 8.14], [9.013, 6.573, 2.431], [4.483, 1.651, 1.001], [11.904, 14.997, 1.466], [10.644, 4.596, 6.169], [7.205, 0.707, 7.497], [12.42, 14.182, 6.133], [4.479, 12.584, 2.053], [3.304, 7.987, 12.043], [4.093, 3.056, 8.291], [10.712, 13.315, 11.196], [9.786, 9.402, 11.966], [14.8, 1.065, 3.912], [12.745, 1.595, 13.885], [9.96, 12.882, 7.525], [0.124, 9.575, 3.572], [5.385, 9.673, 10.943], [12.136, 4.271, 14.991], [0.687, 13.923, 2.735], [3.989, 8.553, 4.326], [5.169, 0.127, 3.38], [10.992, 3.447, 10.199], [7.616, 11.603, 8.676], [1.752, 6.056, 2.067], [2.841, 4.245, 10.499], [0.755, 3.159, 0.46], [0.5, 0.486, 14.649], [7.084, 2.643, 11.171], [1.312, 13.973, 7.174], [11.708, 7.48, 14.803], [11.877, 3.713, 2.665], [11.661, 5.977, 12.305], [14.065, 0.524, 10.166], [9.599, 0.43, 13.047], [9.915, 1.047, 4.93], [2.823, 6.556, 8.066], [8.935, 4.517, 14.124], [8.381, 4.234, 9.34]]}}, "structure_relaxed_by_dft": {"cubic_cell_side_angstrom": 15.236, "positions_angstrom": {"As": [[12.56, 2.505, 6.25], [5.236, 9.462, 6.536], [1.95, 2.397, 3.292], [10.707, 12.049, 15.139], [7.398, 15.068, 13.809], [6.256, 11.397, 3.705], [7.987, 14.631, 0.979], [6.044, 6.947, 4.012]], "Si": [[2.628, 10.154, 13.808], [9.261, 9.077, 2.954], [9.653, 11.889, 13.004], [9.631, 11.891, 5.218], [10.189, 14.352, 0.105], [9.262, 7.014, 15.134], [10.628, 1.726, 2.697], [6.109, 13.702, 8.216], [13.285, 6.96, 7.906], [5.673, 1.483, 9.442], [5.122, 7.448, 7.824]], "Te": [[5.075, 4.952, 2.548], [13.081, 12.482, 14.012], [15.041, 3.213, 7.029], [14.235, 7.231, 11.472], [3.311, 14.781, 14.774], [7.8, 8.68, 13.926], [12.224, 10.819, 10.458], [2.593, 12.235, 12.352], [14.85, 11.43, 0.687], [8.777, 9.474, 5.422], [2.739, 1.991, 12.196], [1.152, 4.634, 4.403], [7.694, 10.561, 1.633], [1.663, 0.2, 9.91], [6.685, 7.627, 9.827], [4.509, 10.201, 0.251], [6.373, 5.76, 6.373], [14.638, 5.154, 9.086], [14.033, 2.775, 11.758], [7.212, 12.551, 13.093], [11.519, 1.314, 8.396], [1.369, 12.238, 4.798], [1.021, 6.01, 12.972], [3.426, 10.984, 7.669], [7.861, 13.463, 4.294], [4.505, 13.176, 6.332], [8.41, 1.948, 1.494], [14.517, 9.225, 7.815], [11.049, 7.265, 9.038], [5.312, 6.756, 0.365], [14.46, 7.171, 2.191], [11.675, 9.441, 2.449], [3.25, 3.798, 14.368], [13.975, 13.072, 8.067], [1.188, 8.155, 5.856], [0.311, 11.469, 11.001], [0.396, 9.175, 14.475], [4.835, 14.474, 10.323], [1.444, 8.941, 9.91], [4.023, 2.133, 4.964], [6.184, 5.17, 13.492], [11.916, 11.945, 4.105], [12.866, 6.435, 5.48], [10.906, 9.9, 8.159], [8.93, 6.624, 2.401], [4.699, 1.415, 0.965], [12.086, 15.226, 1.535], [11.001, 4.621, 6.32], [7.187, 0.679, 7.585], [12.34, 14.309, 6.035], [4.47, 12.543, 2.05], [3.479, 8.282, 12.213], [3.892, 3.009, 8.472], [10.979, 13.326, 11.341], [9.878, 9.522, 12.159], [15.122, 0.983, 4.138], [12.956, 1.595, 14.156], [9.953, 12.973, 7.527], [15.226, 9.445, 3.661], [5.534, 9.844, 10.985], [12.24, 4.3, 15.188], [0.58, 13.989, 2.702], [3.884, 8.463, 4.443], [5.142, 0.104, 3.442], [11.088, 3.337, 10.347], [7.604, 11.739, 8.685], [1.778, 6.106, 2.006], [3.028, 4.441, 10.785], [0.851, 3.141, 0.454], [0.549, 0.496, 14.827], [7.062, 2.621, 11.237], [1.213, 13.807, 7.124], [11.754, 7.503, 14.907], [12.086, 3.794, 2.738], [11.864, 5.959, 12.432], [14.154, 0.351, 10.362], [9.908, 0.438, 13.137], [9.99, 0.963, 4.982], [2.781, 6.586, 8.332], [8.897, 4.677, 14.211], [8.517, 4.117, 9.418]]}}, "run_times": ["melt and quench on a learned NEP in LAMMPS, and an anneal on PET-MAD-S 1.6, 6 runs (100 atoms): 785 to 2,412 s each on 4 vCPUs (AMD EPYC).", "r²SCAN+rVV10 relaxation in VASP, 6 runs (100 atoms): 1,087 to 3,372 s each on 16 vCPUs (AMD EPYC).", "a step, with no result, 4 runs: 130 to 13,209 s each on 16 vCPUs (AMD EPYC).", "r²SCAN+rVV10 elastic constants in VASP, 6 runs (100 atoms): 1,066 to 2,605 s each on 16 vCPUs (AMD EPYC, Intel Xeon).", "HSE06 levels in VASP, 4 runs (100 atoms): 177 to 293 s each on 16 vCPUs (AMD EPYC, Intel Xeon).", "r²SCAN optical spectrum in VASP, 4 runs (100 atoms): 564 to 883 s each on 16 vCPUs (AMD EPYC, Intel Xeon)."]}